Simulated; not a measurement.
{"formula": "K6O(SO4)2", "space_group": "Fm-3m", "property": "spin–orbit splittings at the band edges", "method": {"name": "r²SCAN with spin–orbit coupling", "program": "dft", "known_error": "In our tests on 11 semiconductors with no atom heavier than tellurium, r²SCAN's split-off energies were typically 5% under the measured ones (in Carrier and Wei, arXiv:cond-mat/0403409), while its gaps are usually too narrow, and its spin splittings have had only one test against measurement (Sakano et al., arXiv:1205.3005)."}, "notes": ["The bands, and so the gap, were made self-consistent with spin–orbit coupling, with no atom moved.", "The crystal has an inversion, which with time reversal keeps every level twofold, so no band's spins are split.", "The remaining notes are on the crystal's structure and ground state.", "The gap in r²SCAN is typically 20 to 30% too narrow, by our tests."], "structure": {"cell": {"a": 10.749}, "sites": [["K", "24e", 0.2386, 0, 0], ["S", "8c", 0.25, 0.25, 0.25], ["O", "4a", 0, 0, 0], ["O", "32f", 0.3298, 0.3298, 0.3298]], "relaxed_in": "r²SCAN", "starting_structure": "a guess, made by putting other elements into another crystal's structure, and relaxing or resizing it with learned potentials"}, "values": {"r²SCAN_gap_without_the_coupling_eV": 2.79, "r²SCAN_gap_with_the_coupling_eV": 2.79, "valence_top_at": "L", "conduction_bottom_at": "Γ", "valence_spin_splitting_meV": 0, "valence_spin_splitting_coefficient_α_eV_Å": 0, "conduction_spin_splitting_meV": 0, "conduction_spin_splitting_coefficient_α_eV_Å": 0}, "ground_state": {"method": "r²SCAN", "program": "dft", "energy_above_hull_meV_per_atom": 22, "magnetic_order": "none"}, "notes_on_the_results": {"notes": ["Without the coupling, the valence edge at L has three levels within 76 meV. With it, the second pair of levels there lies 13 meV lower than the first, and the third 84 meV lower. The closest fit to one threefold level has a split-off energy of 21 meV. That doesn't count as a value, since unrelated levels can fit so small an energy by chance.", "Without the coupling, the conduction edge isn't a threefold level that lies clear of the other bands, so it gets no split-off energy."]}, "run_times": {"this_property": ["r²SCAN+SOC single point with band energies (17 atoms, 3×3×3 k-mesh, with a search for the band edges over many further k-points): 6 s on 16 vCPUs (AMD EPYC)."]}}